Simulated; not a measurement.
{"material": "ZrNi2Si2", "structure_type": "ThCr2Si2 type", "space_group": "I4/mmm (139)", "method": "Plane-wave PAW DFT, on a perfect, fully ordered crystal. r²SCAN, PBEsol and RPBE each relaxed it at 0 K within its space group, and searched its primitive cell for a lower electronic or magnetic state. Each keeps its own lattice. The main method is r²SCAN, whose lattice and moments any further method takes, with no such search. Spin–orbit coupling is left out unless it's named. Each film or square line is a flawless single crystal at 295 K, with the bulk's bands, and with walls that are assumed to scatter every electron diffusely. Grain boundaries, liners, surface states and confinement are left out, so the narrowest widths only show that model's limit. It's solved in the relaxation-time approximation, in which each state takes the transport time of the nearest patch of the Fermi surface in the bulk's full Boltzmann solution for scattering by phonons. A mean is over 192 evenly spread orientations, as for long grains in series.", "lab_check": "This model passed its lab check on elemental metals' films. With diffuse faces the main method differed from 16 measured rises in resistivity of thin single-crystal films, of 6 elemental metals and nearly all from one laboratory, by 39% on average (12 too low), where our limit for passing is 50%, and gave about half of the one magnet's. It differed from 12 less certain values by a factor of 1.5 on average. An earlier study of this model missed a stricter limit on more films. Lines are unchecked. No compound has a firm check.", "conventional_cell_by_method": {"r²SCAN": {"a_A": 3.749, "c_A": 9.6481}, "PBEsol": {"a_A": 3.7296, "c_A": 9.6383}, "RPBE": {"a_A": 3.7946, "c_A": 9.8017}}, "primitive_cell_in_r²SCAN": {"vectors_A": [[-1.8745, 1.8745, 4.8241], [1.8745, -1.8745, 4.8241], [1.8745, 1.8745, -4.8241]], "fractional_sites": [["Zr", 0.0, 0.0, 0.0], ["Si", 0.6206, 0.6206, 0.0], ["Si", 0.3794, 0.3794, 0.0], ["Ni", 0.75, 0.25, 0.5], ["Ni", 0.25, 0.75, 0.5]]}, "largest_difference_from_a_fuller_solution_on_the_Cartesian_axes_at_5_to_20_nm_percent": {"r²SCAN": 1.1, "PBEsol": 1.0, "RPBE": 1.0, "r²SCAN with spin–orbit coupling": 1.1}, "widths_nm": [2, 3, 4, 5, 7, 10, 15, 20, 30, 50], "mean_resistivity_uohm_cm": {"r²SCAN": {"bulk": 13.4, "film": [37.1, 29.9, 26.0, 23.6, 20.8, 18.5, 16.8, 15.9, 15.0, 14.3], "line": [63.9, 47.4, 38.9, 33.9, 28.0, 23.5, 20.0, 18.3, 16.5, 15.2]}, "PBEsol": {"bulk": 13.0, "film": [36.2, 29.1, 25.4, 23.0, 20.2, 18.1, 16.3, 15.4, 14.6, 13.9], "line": [62.6, 46.3, 38.1, 33.1, 27.3, 22.9, 19.5, 17.8, 16.1, 14.8]}, "RPBE": {"bulk": 14.5, "film": [38.9, 31.4, 27.4, 25.0, 22.0, 19.7, 17.9, 17.0, 16.1, 15.4], "line": [66.3, 49.3, 40.6, 35.4, 29.4, 24.8, 21.2, 19.4, 17.7, 16.3]}, "r²SCAN with spin–orbit coupling": {"bulk": 13.4, "film": [37.1, 29.9, 26.1, 23.7, 20.8, 18.6, 16.8, 15.9, 15.1, 14.4], "line": [64.0, 47.4, 39.0, 33.9, 28.0, 23.6, 20.1, 18.3, 16.6, 15.3]}}, "least_and_most_of_the_orientations_tried_in_r²SCAN_uohm_cm": {"film": {"5 nm": [14.0, 30.3], "10 nm": [11.5, 23.0], "20 nm": [10.0, 19.3]}, "line": {"5 nm": [21.5, 45.0], "10 nm": [15.0, 30.0], "20 nm": [11.6, 22.5]}}, "by_top_face_in_r²SCAN_uohm_cm": {"(001), with the current along [100]": {"film": {"5 nm": 28.2, "10 nm": 22.6, "20 nm": 19.2}, "line": {"5 nm": 44.5, "10 nm": 29.6, "20 nm": 22.3}}, "(001), with the current at right angles to [100]": {"film": {"5 nm": 28.2, "10 nm": 22.6, "20 nm": 19.2}, "line": {"5 nm": 44.5, "10 nm": 29.6, "20 nm": 22.3}}, "(100), with the current along [010]": {"film": {"5 nm": 27.1, "10 nm": 21.5, "20 nm": 18.5}, "line": {"5 nm": 44.5, "10 nm": 29.7, "20 nm": 22.3}}, "(100), with the current at right angles to [010]": {"film": {"5 nm": 14.0, "10 nm": 11.5, "20 nm": 10.0}, "line": {"5 nm": 21.5, "10 nm": 15.0, "20 nm": 11.6}}, "(110), with the current along [1-10]": {"film": {"5 nm": 24.2, "10 nm": 20.1, "20 nm": 17.9}, "line": {"5 nm": 35.2, "10 nm": 26.1, "20 nm": 21.0}}, "(110), with the current at right angles to [1-10]": {"film": {"5 nm": 15.9, "10 nm": 12.2, "20 nm": 10.3}, "line": {"5 nm": 21.8, "10 nm": 15.2, "20 nm": 11.8}}, "(101), with the current along [010]": {"film": {"5 nm": 30.3, "10 nm": 22.7, "20 nm": 19.0}, "line": {"5 nm": 45.0, "10 nm": 30.0, "20 nm": 22.5}}, "(101), with the current at right angles to [010]": {"film": {"5 nm": 16.8, "10 nm": 13.1, "20 nm": 11.2}, "line": {"5 nm": 22.6, "10 nm": 16.0, "20 nm": 12.7}}, "(111), with the current along [1-10]": {"film": {"5 nm": 23.9, "10 nm": 20.0, "20 nm": 17.9}, "line": {"5 nm": 35.2, "10 nm": 26.1, "20 nm": 21.0}}, "(111), with the current at right angles to [1-10]": {"film": {"5 nm": 15.3, "10 nm": 12.3, "20 nm": 10.6}, "line": {"5 nm": 22.6, "10 nm": 15.7, "20 nm": 12.3}}}, "mean_resistivity_of_a_10_nm_line": {"range_across_methods_as_percent_of_their_mean": 7.9, "over_copper's_in_the_same_functional": {"r²SCAN": 2.89, "PBEsol": 2.86, "RPBE": 2.86, "r²SCAN with spin–orbit coupling": 2.9}}, "mean_resistivity_of_a_5_nm_line": {"range_across_methods_as_percent_of_their_mean": 6.8, "over_copper's_in_the_same_functional": {"r²SCAN": 2.33, "PBEsol": 2.31, "RPBE": 2.3, "r²SCAN with spin–orbit coupling": 2.34}}, "run_times": ["r²SCAN relaxation of the crystal, with a search for lower electronic states, in the DFT code (5 atoms): 252 s on 32 vCPUs (AMD EPYC).", "PBEsol relaxation of the crystal, with a search for lower electronic states, in the DFT code (5 atoms): 208 s on 32 vCPUs (Intel Xeon).", "RPBE relaxation of the crystal, with a search for lower electronic states, in the DFT code (5 atoms): 502 s on 32 vCPUs (Intel Xeon).", "r²SCAN phonons and phonon-limited resistivity, in the DFT code (5 atoms): 107 s on one H100.", "PBEsol phonons and phonon-limited resistivity, in the DFT code (5 atoms): 582 s on 32 vCPUs (AMD EPYC).", "RPBE phonons and phonon-limited resistivity, in the DFT code (5 atoms): 483 s on 32 vCPUs (AMD EPYC).", "r²SCAN with spin–orbit coupling phonons and phonon-limited resistivity, in the DFT code (5 atoms): 372 s on one H100."]}